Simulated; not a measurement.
{"formula": "Y2AlSi3", "space_group": "Fmmm", "property": "relaxed structure and formation energy", "method": {"name": "r²SCAN", "program": "dft", "known_error": "On alloys and other crystals with few anions or none in our tests, it missed measured formation enthalpies by 0.05 eV per atom and volumes by 1.5% on average. Its competing phases and elements may have used any of our builds. Put on one zero, their energies agreed within 0.13 meV per atom in nine of ten, but about one magnetic run in fifty ended in another state."}, "notes": ["A learned potential took the relaxation's first steps, and DFT finished it. No distortion of lower symmetry was looked for, except any that an order of spins or orbitals brings, so the crystal may be unstable against one.", "The hull is built from a list of measured and predicted phases of these elements, in the same method. Most of those were relaxed by a learned potential and then loosely by DFT, which in a few left the potential's cell as it was.", "In our tests the cohesive energies of 22 transition metals missed by 0.4 eV per atom on average, and a compound carries its elements' errors in proportion.", "The states at the Fermi level are averaged over about 0.1 eV.", "A label such as Y1 counts that element's sites, in the structure's order.", "The formation energy is relative to hcp Y (ferromagnetic in r²SCAN, unlike the real metal; the moments lower that metal by about 40 meV per Y atom), fcc Al and diamond Si."], "values": {"formation_energy_eV_per_atom": -0.584, "energy_above_hull_meV_per_atom": 72, "cohesive_energy_eV_per_atom": 4.89, "band_gap_eV": 0.0, "states_at_fermi_level_per_eV_per_atom": 0.52, "unenhanced_sommerfeld_coefficient_mJ_per_K2_per_mol_of_atoms": 1.23, "density_g_per_cm3": 4.08, "volume_Å3_per_atom": 19.62, "magnetic_order": "none", "dimensions_of_bonding": 3, "is_polar": false, "nearest_neighbours_Å": {"Si–Si": 2.35, "Al–Si": 2.39, "Y–Si": 3.07}, "neighbours": {"Y1": "8 Si (4 at 3.10 and 4 at 3.14 Å) and 4 Al at 3.10 Å", "Y2": "10 Si (4 at 3.07 and 6 at 3.12 Å) and 2 Al at 3.14 Å", "Al": "3 Si at 2.39 Å and 6 Y (4 at 3.10 and 2 at 3.14 Å)", "Si1": "2 Si at 2.35 Å, 1 Al at 2.39 Å and 6 Y (4 at 3.10 and 2 at 3.12 Å)", "Si2": "2 Si at 2.35 and 2.36 Å, 1 Al at 2.39 Å and 6 Y (2 at 3.07, 2 at 3.12 and 2 at 3.14 Å)"}, "shortest_distances_of_other_pairs_Å": {"Y–Y": 3.99}, "lowest_mixture_of_other_formulas": [{"formula": "YAlSi", "space_group": "Cmcm", "share_of_atoms": 0.5, "formation_energy_eV_per_atom": -0.667, "structure_is_from": "the Materials Project"}, {"formula": "Y3Si5", "space_group": "P-62c", "share_of_atoms": 0.444, "formation_energy_eV_per_atom": -0.725, "structure_is_from": "our own calculations"}, {"formula": "Si", "share_of_atoms": 0.056}], "energy_above_that_mixture_meV_per_atom": 72}, "structure": {"cell": {"a": 8.046, "b": 8.144, "c": 14.37}, "sites": [["Y", "8f", 0.25, 0.25, 0.25], ["Y", "8g", 0.2481, 0, 0], ["Al", "8i", 0, 0, 0.3334], ["Si", "8i", 0, 0, 0.1668], ["Si", "16m", 0, 0.2476, 0.0823]], "relaxed_in": "r²SCAN", "before_relaxation": {"source": "a calculated one from the Alexandria database", "space_group": "Fmmm", "cell": {"a": 7.999, "b": 8.343, "c": 14.157}, "sites": [["Y", "8f", 0.25, 0.25, 0.25], ["Y", "8g", 0.2463, 0, 0], ["Al", "8i", 0, 0, 0.3342], ["Si", "8i", 0, 0, 0.1648], ["Si", "16m", 0, 0.2484, 0.0835]]}}, "notes_on_the_results": {"notes": ["Another structure of this formula, one built by analogy in space group Pnma, lies 54 meV per atom below the crystal. That structure has a formation energy of −0.638 eV per atom and 20.2 Å³ per atom, and is listed with 24 atoms in its primitive cell. On its own mesh of k-points, that structure's gap is zero in r²SCAN.", "No lower state came from starting with parallel or opposed spins."]}, "run_times": {"relaxation_and_ground_state": ["The learned potential PET-MAD, first guess at the structure, which DFT may not use (12 atoms): 21 s on 4 vCPUs (Intel Xeon).", "r²SCAN single point, 6 runs (12 atoms): from 7 s (144 k-points, light settings) to 25 s (144 k-points, spin-polarised, light settings) on 4 vCPUs, summing to 1.7 min.", "r²SCAN single point, 5 runs: from 5 s (12 atoms, 400 k-points) to 23 s (24 atoms, 72 k-points, spin-polarised, light settings) on 16 vCPUs, summing to 73 s.", "r²SCAN relaxation (12 atoms, 192 k-points, 5 steps): 9 s on 16 vCPUs (AMD EPYC).", "r²SCAN single point with band energies (12 atoms, 180 k-points, bands at 160 k-points): 12 s on 16 vCPUs (Intel Xeon).", "Together these used 33 vCPU-minutes."]}}